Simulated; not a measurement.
{"formula": "Cu2GaBS4", "space_group": "I-4", "property": "point defect", "of": {"defect": "Cu on Ga's site"}, "method": {"name": "r²SCAN supercell at one k-point, searched from several starting structures in PBEsol, corrected for its size, and set against HSE06's band edges", "program": "VASP 6.6.1, with our DFT code for the band edges and the permittivity, and pydefect 0.10.1 for the correction", "known_error": "This sort of defect wasn't checked systematically, but donors' levels deeper than 0.1 eV were 0.4 eV from measured ones on average, and anion vacancies' 0.6 eV; formation energies were 0.5 eV off for Schottky and Frenkel pairs, nearly all in halides, and a like calculation of neutral oxygen vacancies was 0.8 eV off."}, "notes": ["Charges from +2 to −4 were calculated, in a supercell of 48 atoms whose images lie 9.5 Å apart. There, at one mean-value k-point, away from Γ, VASP relaxed 22 defect structures with PBEsol, and then, with r²SCAN, the best at each charge that the defect held. A relaxation stops, often at its first step in the second functional, once it is predicted to gain under 4 meV more in the first or 8 meV in the second, and that gain is counted. One that runs out of steps may have up to 50 meV left. The size correction (after Kumagai and Oba) uses a static permittivity of 9.4 to 9.7 by axis.", "Each charge's spin was chosen at a k-point that splits degenerate levels, and in PBEsol unless another came close there, so a higher one may be the true one. Only the nearest neighbours are listed, so longer bonds may be left out.", "The remaining notes are on the crystal's structure and ground state.", "r²SCAN puts Cu's and Ag's filled d levels too high, so such a compound's gap is typically 0.6 to 1.1 eV too narrow, and can close."], "caution": "Some of these results are doubtful; see the notes after them.", "values": {"stable_charges": null, "transition_levels": null, "formation_energy_with_fermi_level_at_valence_band_top_eV": null, "formation_energy_with_fermi_level_in_mid_gap_eV": null}, "structure": {"cell": {"a": 5.138, "c": 9.851}, "sites": [["Cu", "2a", 0, 0, 0], ["Cu", "2c", 0, 0.5, 0.25], ["Ga", "2b", 0, 0, 0.5], ["B", "2d", 0, 0.5, 0.75], ["S", "8g", 0.2185, 0.2778, 0.8627]], "relaxed_in": "r²SCAN", "starting_structure": "a calculated one from the Open Quantum Materials Database"}, "ground_state": {"method": "r²SCAN", "program": "our DFT code", "energy_above_hull_meV_per_atom": 9, "magnetic_order": "none"}, "notes_on_the_results": {"notes": ["The band edges are HSE06's, by our DFT code, 3.1 eV apart. Aligned by the mean electrostatic potential, HSE06's valence-band top lies 0.71 eV below r²SCAN's, and its conduction-band bottom 0.16 eV above r²SCAN's, whose gap is 2.20 eV with the supercell's settings. Unless it is said below, a deep level stays put while those edges move, so its depth changes by that edge's shift.", "The defect's levels aren't settled, since at a charge of −4 the whole cell rearranged. Started from the same rearrangement, the perfect supercell gains nothing that matters in PBEsol, so the rearrangement is the defect's own, and reaches too far for this cell.", "The study goes on without counting those runs of the defect, so none of the numbers below is settled. That leaves no calculated state at a charge of −4, though one there may be stable. It may lie far lower, so any formation energy below may be far too high, and any charge beyond those that were calculated is a guess. As the Fermi level rises through the gap, the defect's charge goes from 0 to −1, then −2. (0/−1) lies 0.98 eV above the valence-band top and 2.10 eV below the conduction-band bottom. (−1/−2) lies 1.62 eV above the valence-band top and 1.46 eV below the conduction-band bottom.", "At a charge of −2, it has 4 S at 2.28 Å, where Ga had 4 S at 2.29 Å. At a charge of −1, with one unpaired electron and 31% of the atoms' spin on one Cu and one S, it has 4 S at 2.28 Å, where Ga had 4 S at 2.29 Å. At a charge of 0, with two unpaired electrons, it has 4 S at 2.28 Å, where Ga had 4 S at 2.29 Å.", "Formation energy, not settled: −0.53 eV with the Fermi level in mid-gap (0.04 eV at the valence-band top and −3.53 eV at the conduction-band bottom), under the conditions of growth that favour the defect most, with chemical potentials, counted from the elements at 0 K, of 0.00 eV for Cu and −1.42 eV for Ga, in equilibrium with solid CuBS₂ from the Materials Project, solid CuGaS₂ from the Materials Project and solid Cu₃BS₄ from Alexandria. Under the conditions that favour it least, it costs 0.22 eV more. Where the energy is below zero, the defect would form until it had moved the Fermi level. These energies put the crystal 9 meV per atom above its competing phases of other formulas, which is within the functional's error, so it is taken as level with them, which narrows the chemical potentials' range or fixes them.", "At a charge of −2 the defect can capture a hole from the valence-band top, which frees 1.62 eV. Its luminescence isn't settled, since its levels aren't, so these numbers are only for information. The atoms then move, by 0.8 amu^½ Å in mass-weighted distance, and give 0.09 eV to phonons, so the emission peaks at 1.54 eV. Of that relaxation, 0.05 eV is the correction for the cell's size, mostly for the ions' polarisation beyond it. The motion and its forces are only those within the cell. They relax too little within the cell for the phonons' energy to be told from noise, but by a classical estimate the band is 0.16 eV wide at half its height at 300 K. As it came, that energy is 51 meV, for a Huang–Rhys factor of 1.7, which is only for information. The two states' parabolas cross 6.9 eV up, which is the classical barrier to capture without light. Any error in HSE06's gap passes into these energies.", "At a charge of −4 at least one starting structure didn't settle, or rearranged the whole cell, and is left out. Where Cu has a partly filled d or f shell, its levels are less sure, since r²SCAN misplaces such a shell. The spin isn't settled, since with no unpaired electrons the charge of 0 lies only about 0.03 eV higher than with two.", "These further numbers aren't settled. A state at a charge of −4 isn't counted, since the whole cell rearranged. If it is counted, then by r²SCAN's own states, at +2, +1, 0, −1, −2, −3 and −4, the uncounted state at a charge of −4 misses being stable by 0.23 eV."]}, "run_times": {"this_property": ["Our DFT code, r²SCAN single point (8 atoms, 75 k-points): 9 s on 4 vCPUs (AMD EPYC).", "Our DFT code, HSE06 single point with band energies (8 atoms, 75 k-points, bands at 5 k-points): 46 s on 16 vCPUs (AMD EPYC).", "Our DFT code, r²SCAN single point with band energies (8 atoms, 128 k-points, bands at 4 k-points): 9 s on 4 vCPUs (AMD EPYC).", "Our DFT code, r²SCAN DFPT Γ-point phonons, permittivity and Born charges with their ground state (8 atoms, 128 k-points, further k-points of its own for the field's response): 21 s on 16 vCPUs (AMD EPYC).", "pydefect, finite-size charge corrections, 33 runs: 2 to 4 s each on 4 vCPUs (AMD EPYC), summing to 92 s.", "Its runs, timed or not, include those on the perfect crystal, and any on an element, but not those behind its hull of competing phases."]}}